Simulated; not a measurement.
{"formula": "ZrNBr", "space_group": "R-3m", "property": "electric field gradients and quadrupole couplings", "method": {"name": "r²SCAN+rVV10", "program": "dft", "known_error": "In our tests on 74 crystals, 83 quadrupole couplings of various elements lay typically 10% from the measured ones, and within 25% four times in five, though small ones can be far off."}, "notes": ["The gradients are for atoms at rest. Vzz is the tensor's principal value of largest size. A coupling is the size of eQVzz/h, for the isotope's tabulated quadrupole moment Q (Stone, IAEA, INDC(NDS)-0833, 2021).", "The remaining notes are on the crystal's structure and ground state.", "The gap in r²SCAN+rVV10 is typically 20 to 30% too narrow, by our tests."], "values": {"sites": {"Zr": {"Vzz_1e21_V_per_m2": 3.32, "asymmetry": 0.0, "isotope": "91Zr", "quadrupole_coupling_size_MHz": 14.1, "highest_NQR_line_MHz": 4.24}, "N": {"Vzz_1e21_V_per_m2": -0.84, "asymmetry": 0.0, "isotope": "14N", "quadrupole_coupling_size_MHz": 0.417, "highest_NQR_line_MHz": 0.312}, "Br": {"Vzz_1e21_V_per_m2": 7.67, "asymmetry": 0.0, "Vzz_axis": "along c", "isotope": "79Br", "quadrupole_coupling_size_MHz": 57.2, "highest_NQR_line_MHz": 28.6}}}, "structure": {"cell": {"a": 3.641, "c": 29.342}, "sites": [["Zr", "6c", 0, 0, 0.1224], ["N", "6c", 0, 0, 0.1961], ["Br", "6c", 0, 0, 0.3884]], "relaxed_in": "r²SCAN+rVV10", "starting_structure": "a calculated one from the Materials Project"}, "ground_state": {"method": "r²SCAN+rVV10", "program": "dft", "energy_above_hull_meV_per_atom": 0, "magnetic_order": "none"}, "notes_on_the_results": {"notes": ["By Löwdin's projections, Br's p orbital along the axis of Vzz holds 1.76 electrons, and the two across it 1.80 each on average. These counts move charge from anions to cations, so they compare only between sites with like neighbours, and to about 0.03 electron. In our tests an imbalance of under 0.2 electron followed the gradient poorly."]}, "run_times": {"this_property": ["r²SCAN+rVV10 single point with electric field gradients (6 atoms, 432 k-points): 7 s on 4 vCPUs (AMD EPYC).", "r²SCAN+rVV10 single point (6 atoms, 432 k-points): 8 s on 4 vCPUs (AMD EPYC).", "Together these used 60 vCPU-seconds."]}}